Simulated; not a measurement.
{"material": "amorphous Ca₄₀Al₃₇Si₂₃ oxide", "nominal_atomic_percent": {"Al": 15.32, "Ca": 16.56, "O": 58.59, "Si": 9.52}, "how_its_cells_were_made": "The learned potential PET-MAD-S 1.6 cooled 6 melts of about 102 atoms (starting temperature 3600 to 3900 K) at 80 to 86 K/ps, with its pressure corrected to DFT's, to 45% of their starting temperature, and then to 300 K in a few ps. VASP, in r²SCAN+rVV10 without spin, then relaxed each glass's atoms and volume at 0 K. Springs kept the hot anions from pairing. So fast a quench leaves more disorder than a real glass has, and the composition may really crystallise or unmix.", "cell": "Number 1 of 6. One cell's values scatter about the glass's.", "atoms_in_the_cell": {"Al": 16, "Ca": 17, "O": 61, "Si": 10}, "structure": {"method": "A learned potential's quench, last relaxed in r²SCAN+rVV10 by our DFT code.", "cubic_cell_side_angstrom": 11.011, "positions_angstrom": {"Al": [[9.89, 3.17, 1.61], [7.65, 8.25, 7.62], [4.97, 1.6, 9.15], [8.7, 5.07, 8.55], [10.69, 3.42, 6.75], [5.45, 0.68, 4.26], [2.65, 3.53, 8.94], [9.78, 0.13, 0.28], [3.16, 10.85, 2.35], [2.31, 3.4, 6.16], [5.8, 4.58, 8.94], [3.96, 1.16, 6.16], [5.29, 3.87, 4.8], [9.92, 2.21, 9.6], [7.79, 0.06, 8.66], [9.65, 10.04, 6.33]], "Ca": [[2.77, 7.26, 8.98], [7.59, 9.02, 4.49], [9.95, 7.8, 9.64], [8.52, 6.24, 2.32], [7.38, 5.96, 5.91], [2.14, 2.59, 3.3], [7.77, 2.39, 6.88], [9.03, 0.88, 3.49], [10.8, 6.24, 5.65], [2.84, 5.83, 4.29], [4.75, 4.41, 1.12], [3.34, 8.84, 5.09], [6.37, 7.42, 10.42], [6.26, 0.58, 1.34], [5.01, 9.74, 7.7], [1.49, 0.74, 7.92], [0.33, 8.89, 3.54]], "O": [[10.18, 5.57, 9.54], [4.62, 3.34, 9.42], [0.48, 5.81, 0.73], [5.32, 2.1, 5.38], [9.82, 10.24, 4.64], [7.18, 3.77, 5.0], [5.32, 4.88, 3.27], [8.37, 7.7, 0.4], [6.91, 0.09, 3.62], [3.15, 6.77, 6.6], [8.38, 0.02, 7.01], [2.61, 4.74, 2.13], [4.97, 0.33, 10.37], [0.84, 6.41, 3.28], [9.93, 1.42, 1.45], [0.1, 10.09, 7.29], [9.14, 5.34, 4.35], [6.59, 2.73, 0.66], [10.87, 3.36, 10.76], [9.01, 8.35, 6.48], [3.44, 3.76, 4.77], [0.25, 3.86, 2.48], [0.75, 7.74, 8.26], [4.33, 1.05, 2.95], [0.88, 4.24, 5.59], [2.64, 9.41, 7.36], [8.48, 3.41, 9.67], [3.89, 1.02, 7.88], [2.49, 2.13, 10.06], [4.28, 7.36, 3.68], [9.64, 4.85, 7.07], [10.04, 2.21, 7.89], [1.01, 8.21, 5.6], [10.35, 9.43, 0.46], [6.91, 6.99, 3.74], [9.22, 8.38, 2.74], [2.45, 10.54, 10.32], [3.41, 4.25, 7.38], [8.85, 0.73, 9.91], [8.72, 4.42, 0.97], [4.82, 6.02, 8.54], [4.65, 10.68, 5.5], [2.35, 1.64, 5.71], [4.17, 9.89, 1.27], [6.52, 1.24, 8.43], [6.29, 8.22, 6.55], [1.86, 4.95, 9.73], [6.58, 5.0, 10.47], [8.05, 6.8, 8.55], [1.39, 3.01, 7.74], [2.05, 0.99, 1.46], [7.31, 9.4, 8.93], [7.09, 4.43, 7.81], [9.58, 2.76, 5.37], [0.25, 0.83, 10.27], [2.26, 9.96, 3.48], [5.26, 5.29, 5.92], [8.21, 10.37, 1.18], [5.6, 6.58, 1.41], [8.7, 3.04, 2.99], [4.38, 8.76, 9.82]], "Si": [[8.71, 3.78, 4.41], [1.14, 8.82, 7.11], [3.98, 10.06, 10.69], [5.51, 6.54, 3.04], [7.59, 3.8, 11.01], [4.19, 5.66, 7.04], [0.35, 4.88, 10.38], [1.06, 5.25, 2.16], [1.77, 0.95, 10.87], [8.97, 8.93, 1.25]]}}, "density": {"method": "The volume that VASP's r²SCAN+rVV10 gave after the learned potential's quench.", "known_error": "It was 4% from the measured density (root mean square) in 45 oxide glasses and dense films.", "g_per_cm3": 2.95}, "thermal_conductivity": {"method": "Calculated by the harmonic theory of Allen and Feldman, in r²SCAN+rVV10 without spin, by our plane-wave PAW DFT code. That relaxed the cell's atoms again at its volume, to 0.003 eV/Å, and found its force constants by perturbation theory, at 500 eV and Γ. They were interpolated to 4×4×4 wavevectors, with the long-ranged forces of the Born charges. A mode's diffusivity sums its couplings to the others by the heat flux, and we gave that sum's delta function a Gaussian's standard deviation of 1.2 meV, which is four spacings of the lower half of the modes. The modes have Bose–Einstein statistics, and the structure is frozen at every temperature. Anharmonicity, the long free paths of sound waves, any electrons' heat and a film's interfaces are left out.", "known_error": "It usually reads low, and it failed its check on films. For about 55 bulk oxide glasses at room temperature, it gave a median 0.8 of the measured value, and 0.65 to 1.1 for eight in ten. About a quarter of those were measured as diffusivities, which we multiplied by our own heat capacities. For 19 oxide and nitride films the median was 0.8 too, but that range was 0.5 to 1.6, and it predicted the changes between one laboratory's films no better than assuming none. In–Zn and In–Ga–Zn oxides read 0.45 to 0.75, and no oxide of Hf or Zr could be checked. Other temperatures are nearly unchecked, and the cold values can be much lower still, as Si₃N₄'s was at 100 K.", "at_300_k_w_per_m_k": 0.937, "along_x_y_and_z_at_300_k_w_per_m_k": [0.995, 0.82, 0.996], "by_temperature_w_per_m_k": {"100 K": 0.467, "150 K": 0.66, "200 K": 0.788, "250 K": 0.875, "300 K": 0.937, "400 K": 1.01, "500 K": 1.06, "600 K": 1.09}}, "dielectric_response": {"method": "Perturbation theory in r²SCAN+rVV10 by our DFT code, on a shifted 2×2×2 mesh, with the ions' part from the harmonic modes at Γ. One soft mode can dominate that part in a cell.", "known_error": "These weren't themselves checked against measurements. In 356 oxide cells both constants were a median 2% above those of a method in VASP, whose static constant erred by about 25% against measured oxides. That one was 1.6 to 1.8 times too high for five of nine films with much La or Zr, and only 0.4 to 0.6 of the four highest measured constants, those of Nb₂O₅, SrTa₂O₆, LaLuO₃ and a bismuth borate.", "electronic_dielectric_constant": 2.78, "static_dielectric_constant": 10.3, "mean_born_charges_e": {"Al": 2.63, "Ca": 2.36, "O": -1.83, "Si": 2.96}}, "run_times": ["r²SCAN+rVV10 relaxation, perturbation theory with a field and Allen–Feldman sums in our DFT code (104 atoms): 567 s on 16 vCPUs (AMD EPYC)."]}